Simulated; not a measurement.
{"formula": "Cs3Pb2I7", "space_group": "I4/mmm", "property": "relaxed structure and formation energy", "method": {"name": "r²SCAN+rVV10", "program": "dft"}, "notes": ["A learned potential took the relaxation's first steps, and DFT finished it. No distortion of lower symmetry was looked for, except any that an order of spins or orbitals brings, so the crystal may be unstable against one.", "The values with spin–orbit coupling rest on a further run, with no atom moved. All the others leave it out. In our tests on four compounds of Pb, formation energies lay 0.12 eV per atom below measured enthalpies on average without the coupling, and 0.03 below with it.", "The hull is built from a list of measured and predicted phases of these elements, in the same method. Most of those were relaxed by a learned potential and then loosely by DFT, which in a few left the potential's cell as it was.", "Without spin–orbit coupling, which lowers free atoms of Tl, Pb, Bi and Po, the cohesive energy is too high.", "A label such as Cs1 counts that element's sites, in the structure's order.", "The formation energy is relative to bcc Cs, fcc Pb and solid I₂.", "Our list of phases has no other structure of this formula, so none was compared.", "Without spin–orbit coupling, the gap in r²SCAN+rVV10 of a compound of Pb, Bi or Po can be far wider than the real one, as it is in PbTe and Bi₂Te₃.", "With spin–orbit coupling a gap in r²SCAN+rVV10 is usually too narrow, so it needn't be nearer the real one than the gap without."], "values": {"formation_energy_eV_per_atom": -1.248, "energy_above_hull_meV_per_atom": 49, "cohesive_energy_eV_per_atom": 2.81, "band_gap_eV": 1.99, "gap_is_direct": true, "least_direct_gap_eV": 1.99, "density_g_per_cm3": 4.63, "volume_Å3_per_atom": 50.9, "magnetic_order": "none", "formation_energy_with_spin_orbit_eV_per_atom": -1.201, "band_gap_with_spin_orbit_eV": 1.04, "least_direct_gap_with_spin_orbit_eV": 1.04, "dimensions_of_bonding": 3, "is_polar": false, "nearest_neighbours_Å": {"Pb–I": 3.12, "Cs–I": 3.77}, "neighbours": {"Cs1": "12 I (8 at 4.31 and 4 at 4.42 Å) [CsI₁₂ cuboctahedron]", "Cs2": "9 I (1 at 3.77, 4 at 4.04 and 4 at 4.49 Å)", "Pb": "6 I (1 at 3.12, 4 at 3.13 and 1 at 3.22 Å) [PbI₆ octahedron, angles 85 to 95°]", "I1": "2 Pb at 3.22 Å (180° apart) and 4 Cs at 4.42 Å", "I2": "1 Pb at 3.12 Å and 5 Cs (1 at 3.77 and 4 at 4.49 Å)", "I3": "2 Pb at 3.13 Å (171° apart) and 4 Cs (2 at 4.04 and 2 at 4.31 Å)"}, "lowest_mixture_of_other_formulas": [{"formula": "CsPbI3", "space_group": "Pnma", "share_of_atoms": 0.833, "formation_energy_eV_per_atom": -1.196, "structure_is_from": "the Materials Project"}, {"formula": "CsI", "space_group": "Pm-3m", "share_of_atoms": 0.167, "formation_energy_eV_per_atom": -1.802, "structure_is_from": "the Materials Project"}], "energy_above_that_mixture_meV_per_atom": 49}, "structure": {"cell": {"a": 6.249, "c": 31.287}, "sites": [["Cs", "2a", 0, 0, 0], ["Cs", "4e", 0, 0, 0.1769], ["Pb", "4e", 0, 0, 0.3971], ["I", "2b", 0, 0, 0.5], ["I", "4e", 0, 0, 0.2973], ["I", "8g", 0, 0.5, 0.095]], "relaxed_in": "r²SCAN+rVV10", "before_relaxation": {"source": "a calculated one from the Alexandria database", "space_group": "I4/mmm", "cell": {"a": 6.379, "c": 31.949}, "sites": [["Cs", "2a", 0, 0, 0], ["Cs", "4e", 0, 0, 0.1785], ["Pb", "4e", 0, 0, 0.3976], ["I", "2b", 0, 0, 0.5], ["I", "4e", 0, 0, 0.2988], ["I", "8g", 0, 0.5, 0.097]]}}, "notes_on_the_results": {"notes": ["Through its 6 I, Pb shares corners with 5 Pb (Pb–I–Pb 171 to 180°). That count leaves out Cs.", "The relaxed crystal is itself among the listed phases, one from Alexandria.", "No moments survive from a start with parallel spins.", "The band gap is direct, at the zone-boundary point k = (0.5, 0.5, 0). Here k is in the reciprocal axes of the conventional cell."], "on_the_method": {"known_error": "On compounds with a large volume per atom in our tests, it missed measured formation enthalpies by 0.06 eV per atom and volumes by 1.7% on average. Its competing phases and elements may have used any of our builds. Put on one zero, their energies agreed within 0.13 meV per atom in nine of ten, but about one magnetic run in fifty ended in another state."}}, "run_times": {"relaxation_and_ground_state": ["The learned potential PET-MAD, first guess at the structure, which DFT may not use (12 atoms): 15 s on 4 vCPUs (Intel Xeon).", "r²SCAN+rVV10 single point, 2 runs (12 atoms, 25 k-points): 13 s (spin-polarised) and 15 s on 4 vCPUs.", "r²SCAN+rVV10 relaxation, 2 runs (12 atoms): 11 s (25 k-points, 7 steps) and 13 s (72 k-points, 3 steps) on 16 vCPUs.", "r²SCAN+rVV10 single point with band energies (12 atoms, 25 k-points, bands at 26 k-points): 8 s on 16 vCPUs (Intel Xeon).", "r²SCAN+rVV10 single point with band energies (12 atoms, 25 k-points, bands at 8 k-points): 18 s on 4 vCPUs (Intel Xeon).", "r²SCAN+rVV10+SOC single point with band energies, 2 runs (12 atoms, 25 k-points): 22 s (bands at 7 k-points) and 25 s (with a search for the band edges over many further k-points) on 16 vCPUs (Intel Xeon).", "Together these used 25 vCPU-minutes."]}}